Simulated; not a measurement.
{"formula": "Cs4CaMn3F12", "space_group": "Im-3m", "property": "altermagnetism and spin splitting", "method": {"name": "r²SCAN+U (U = 1.7 eV on Mn)", "program": "dft", "known_error": "Its classing of a given order agreed with a second analysis for all 137 antiferromagnets in our tests, so it is as sure as the calculated order and structure."}, "notes": ["In the calculated order, spins are opposed in all of the Mn–Mn pairs at 4.38 Å and in none at 6.19 Å. The real crystal's pattern can be another.", "The remaining notes are on the crystal's structure and ground state.", "In our tests on five chlorides and bromides, the gap in r²SCAN with a U was up to 1.5 eV too narrow. We have tested no fluoride, whose gap may be several eV too narrow.", "r²SCAN+U can choose the wrong magnetic order, or give one to a crystal that really has none."], "structure": {"cell": {"a": 8.755}, "sites": [["Cs", "8c", 0.25, 0.25, 0.25], ["Ca", "2a", 0, 0, 0], ["Mn", "6b", 0, 0.5, 0.5], ["F", "12d", 0.25, 0, 0.5], ["F", "12e", 0.2582, 0, 0]], "relaxed_in": "r²SCAN+U (U = 1.7 eV on Mn)", "starting_structure": "a calculated one from the Alexandria database"}, "values": {"is_altermagnet": false, "largest_spin_moment_within_a_sphere_μB": 4.26}, "ground_state": {"method": "r²SCAN+U", "program": "dft", "energy_above_hull_meV_per_atom": 2, "magnetic_order": "antiferromagnetic"}, "notes_on_the_results": {"notes": ["It isn't an altermagnet, since a translation takes one spin's atoms to the other's, which makes the two spins' bands the same at every k-point. None of the orders that were searched is one."]}}